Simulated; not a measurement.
{"formula": "Rb2GaNpBr6", "space_group": "P2_1/c", "property": "electric field gradients and quadrupole couplings", "method": {"name": "r²SCAN+U (U = 1 eV on Np)", "program": "dft", "known_error": "In our tests on 74 crystals, none a known magnet or with a U, 83 quadrupole couplings lay typically 10% from the measured ones, but small ones can be far off, and in four salts with nearly degenerate d orbitals Fe's Mössbauer splittings were mostly 1.6 to 3 times too large."}, "notes": ["The gradients are for atoms at rest. Vzz is the tensor's principal value of largest size. A coupling is the size of eQVzz/h, for the isotope's tabulated quadrupole moment Q (Stone, IAEA, INDC(NDS)-0833, 2021). A site's number counts its element's sites in the structure's order.", "Spin–orbit coupling is left out, which can move the gradients at and beside Np. In our tests it moved some heavy elements' by next to nothing, and Bi's in Bi₂Se₃ by over half.", "The gradients are those of the magnetic state, whose order, uneven filling of the orbitals or slight distortion can give a site a gradient or an asymmetry that the structure's symmetry forbids. Where it makes a site's atoms differ, the largest is given. An NQR line leaves out the hyperfine field of that order, which would split it.", "The remaining notes are on the crystal's structure and ground state.", "The ground state's moments on neptunium are the spins alone, without the orbital moments that spin–orbit coupling brings. The real moments on neptunium, and their order, may be quite different, or they may vanish.", "r²SCAN+U can choose the wrong magnetic order, or give one to a crystal that really has none."], "caution": "Some of these results are doubtful; see the notes after them.", "values": {"sites": {"Rb": {"Vzz_1e21_V_per_m2": -1.42, "asymmetry": 0.29, "isotope": "87Rb", "quadrupole_coupling_size_MHz": 4.57, "highest_NQR_line_MHz": 2.32}, "Ga": {"Vzz_1e21_V_per_m2": 0.61, "asymmetry": 0.85, "isotope": "69Ga", "quadrupole_coupling_size_MHz": 2.53, "highest_NQR_line_MHz": 1.41}, "Np": {"Vzz_1e21_V_per_m2": null}, "Br1": {"Vzz_1e21_V_per_m2": 9.02, "asymmetry": 0.13, "Vzz_axis": "at 16° to its shortest bond (to Np)", "isotope": "79Br", "quadrupole_coupling_size_MHz": 67.3, "highest_NQR_line_MHz": 33.7}, "Br2": {"Vzz_1e21_V_per_m2": 9.56, "asymmetry": 0.19, "Vzz_axis": "towards a neighbouring Np", "isotope": "79Br", "quadrupole_coupling_size_MHz": 71.4, "highest_NQR_line_MHz": 35.9}, "Br3": {"Vzz_1e21_V_per_m2": 9.41, "asymmetry": 0.39, "Vzz_axis": "at 15° to its shortest bond (to Np)", "isotope": "79Br", "quadrupole_coupling_size_MHz": 70.3, "highest_NQR_line_MHz": 36.0}}}, "structure": {"cell": {"a": 7.813, "b": 8.479, "c": 13.677, "beta": 123.57}, "sites": [["Rb", "4e", 0.2182, 0.0819, 0.7501], ["Ga", "2a", 0, 0, 0], ["Np", "2d", 0.5, 0, 0.5], ["Br", "4e", 0.1451, 0.1851, 0.4479], ["Br", "4e", 0.2707, 0.7068, 0.4485], ["Br", "4e", 0.3638, 0.0325, 0.2562]], "relaxed_in": "r²SCAN+U (U = 1 eV on Np)", "starting_structure": "a calculated one from the Alexandria database"}, "ground_state": {"method": "r²SCAN+U", "program": "dft", "energy_above_hull_meV_per_atom": 64, "magnetic_order": "ferromagnetic", "kind_of_order_is_decided_in_this_method": false}, "notes_on_the_results": {"notes": ["In 10²¹ V/m², Vzz comes out as −7.43 (asymmetry 0.39) at Np. That isn't given as a value, since the f shell may be partly filled, and this calculation can't be relied on for which of its orbitals are filled.", "By Löwdin's projections, Br1's p orbital along the axis of Vzz holds 1.73 electrons, and the two across it 1.88 each on average; Br2's p orbital along the axis of Vzz holds 1.73 electrons, and the two across it 1.88 each on average; Br3's p orbital along the axis of Vzz holds 1.73 electrons, and the two across it 1.88 each on average. These counts move charge from anions to cations, so they compare only between sites with like neighbours, and to about 0.03 electron. In our tests an imbalance of under 0.2 electron followed the gradient poorly.", "Where the asymmetry is near 1, Vzz's sign and axis say little.", "The remaining notes are on the crystal's structure and ground state.", "The magnetic order is undecided, since the lowest states are too close to rank with confidence. The spins lie 7.8 Å or more apart and hardly couple, so they would be paramagnetic at all but the lowest temperatures.", "The electrons with a U may settle in several states, and this is the lowest that a search found in this cell."]}, "run_times": {"this_property": ["r²SCAN+U single point with electric field gradients (20 atoms, 72 k-points, spin-polarised): 2.9 min on 16 vCPUs (Intel Xeon).", "r²SCAN+U single point (20 atoms, 72 k-points, spin-polarised): 1.8 min on 16 vCPUs (Intel Xeon).", "Together these used 75 vCPU-minutes."]}}